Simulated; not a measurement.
{"formula": "K3MnO3Se", "space_group": "R3c", "property": "band gap and magnetic moments under pressure", "method": {"name": "r²SCAN, from cells of slightly less and more volume with the shape and atoms relaxed, at 0 K", "program": "dft", "known_error": "In our tests of r²SCAN on nine mostly stiff crystals without moments, the gap's dE/d ln V was on average 1.0 eV from the measured one and its dE/dP 7 meV per GPa, though a soft crystal's error per GPa can be many times that, and those tests say nothing of a magnet's slopes."}, "notes": ["The remaining notes are on the crystal's structure and ground state.", "r²SCAN can choose the wrong magnetic order, or give one to a crystal that really has none."], "caution": "Some of these results are doubtful; see the notes after them.", "structure": {"cell": {"a": 9.592, "c": 13.222}, "sites": [["K", "18b", 0.0047, 0.3204, 0], ["Mn", "6a", 0, 0, 0.292], ["O", "18b", 0.0057, 0.1707, 0.8255], ["Se", "6a", 0, 0, 0.1157]], "relaxed_in": "r²SCAN", "starting_structure": "a calculated one, made by putting other elements into a structure from the Materials Project or the Crystallography Open Database and relaxing it with the learned potential PET-OMat"}, "values": {"gap_slope_with_pressure_meV_per_GPa": 9.9, "gap_slope_with_log_volume_eV": -0.27, "least_direct_gap_slope_with_log_volume_eV": -0.29, "log_moment_slope_with_log_volume": 0.07, "hydrostatic_bulk_modulus_GPa": 27.6}, "ground_state": {"method": "r²SCAN", "program": "dft", "energy_above_hull_meV_per_atom": 23, "band_gap_eV": 1.86, "magnetic_order": "antiferromagnetic"}, "notes_on_the_results": {"notes": ["With 2% less and more volume (steps of 0.02 in ln V), and the shape and atoms relaxed, in the same magnetic order, the pressure changes by +0.58 and −0.52 GPa, which is a bulk modulus of 27.6 GPa. Each 1% of volume changes a by 0.26% and c by 0.48%.", "The r²SCAN gap changes by +5 meV when squeezed and by −6 meV when stretched, so dE/d ln V is −0.27 eV and dE/dP is 9.9 meV per GPa.", "The gap stays direct, so the least direct gap has nearly the same slope.", "The integral of the spin density's size, which is 0.29 μB per atom, changes by −0.14% when squeezed and by +0.14% when stretched, so d ln m/d ln V is 0.07.", "A slope of under 1 eV in the volume is within the method's error, so even its sign is unsure.", "The remaining notes are on the crystal's structure and ground state.", "Without a U, the gap in r²SCAN of a compound with moments on an open d shell can be several times too narrow."]}, "run_times": {"this_property": ["r²SCAN relaxation in a fixed cell, 5 runs (16 atoms, 112 k-points, spin-polarised): from 39 s (3 steps) to 96 s (5 steps) on 16 vCPUs (Intel Xeon), summing to 4.6 min.", "r²SCAN single point with band energies, 3 runs (16 atoms, 112 k-points, bands at 32 k-points, spin-polarised): 32 to 41 s each on 16 vCPUs (Intel Xeon), summing to 1.8 min.", "Together these used 1.7 vCPU-hours."]}}